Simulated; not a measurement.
{"formula": "NiTeO3", "space_group": "Pnma", "property": "electronic permittivity and Born charges", "method": {"name": "HSE06 perturbation theory, with the ions held, on the structure from r²SCAN+U (U = 2.4 eV on Ni), in its magnetic order", "program": "dft", "known_error": "In our tests of HSE06 on 15 magnetic insulators, beside four in which it gave no value or didn't finish, the electronic permittivity was typically 6% from the measured one, and no crystal's mean error was much over 10%, except in two compounds of Eu, whose values were 20 and 51% too high."}, "notes": ["The indices and the reflectance, at normal incidence, hold well below the gap and above the vibrations, and the polarisability is by Clausius and Mossotti's relation. A single permittivity is a mean over directions, and the single index and the reflectance follow from the mean electronic permittivity. The principal indices are listed lowest first, and the birefringence is their spread.", "Tensors have x along a and y in the plane of a and b, and a Born tensor is that of the atom at its site's listed position, with a row for each direction of the field. An element's sites are numbered in the structure's order.", "The structure's stability wasn't tested in HSE06.", "The values leave out spin–orbit coupling.", "The remaining notes are on the crystal's structure and ground state.", "In our tests on oxides of divalent Mn or Ni, the gap in r²SCAN with a U was mostly too narrow, by up to 1.8 eV.", "r²SCAN+U can choose the wrong magnetic order, or give one to a crystal that really has none."], "caution": "The crystal's structure or ground state is in some doubt; see the notes after the results.", "values": {"electronic_permittivity": 5.04, "refractive_index": 2.24, "principal_refractive_indices": [2.162, 2.25, 2.318], "birefringence": 0.156, "reflectance_below_the_gap": 0.147, "electronic_polarisability_Å3_per_formula_unit": 8.04, "electronic_permittivity_tensor": [[4.67, 0, 0], [0, 5.37, 0], [0, 0, 5.06]], "born_charges_e": [{"site": "Ni", "mean": 2.27, "tensor": [[2.39, -0.08, 0.23], [0.11, 2.08, 0.17], [-0.18, -0.39, 2.34]]}, {"site": "Te", "mean": 4.44, "tensor": [[3.8, 0, 0.23], [0, 5.32, 0], [0.57, 0, 4.21]]}, {"site": "O1", "mean": -2.12, "tensor": [[-1.56, 0, -0.29], [0, -1.83, 0], [-0.62, 0, -2.96]]}, {"site": "O2", "mean": -2.3, "tensor": [[-2.31, 0.18, -0.13], [0.7, -2.79, 0.03], [-0.43, 0.21, -1.79]]}]}, "structure": {"cell": {"a": 5.977, "b": 7.512, "c": 5.231}, "sites": [["Ni", "4a", 0, 0, 0], ["Te", "4c", 0.0146, 0.25, 0.4847], ["O", "4c", 0.4468, 0.25, 0.6587], ["O", "8d", 0.1805, 0.5634, 0.6413]], "relaxed_in": "r²SCAN+U (U = 2.4 eV on Ni)", "starting_structure": "a calculated one from the Materials Project"}, "ground_state": {"method": "r²SCAN+U", "program": "dft", "energy_above_hull_meV_per_atom": 44, "magnetic_order": "antiferromagnetic"}, "notes_on_the_results": {"notes": ["The remaining notes are on the crystal's structure and ground state.", "Learned potentials relaxed some other structures of this formula and put them higher, and DFT didn't calculate them, so one may still be lower."]}, "run_times": {"this_property": ["HSE06 single point (20 atoms, 24 k-points, spin-polarised): 38 s on 16 vCPUs (AMD EPYC).", "HSE06 DFPT permittivity and Born charges with their ground state (20 atoms, 24 k-points, further k-points of its own for the field's response, spin-polarised): 7.5 min on 32 vCPUs (AMD EPYC).", "Together these used 4.2 vCPU-hours."]}}